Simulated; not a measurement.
{"formula": "BaCaNiGa", "space_group": "R3m", "property": "magnetic ground state among collinear orders", "method": {"name": "r²SCAN+rVV10", "program": "dft", "known_error": "On metals of V to Ni other than oxides and halides in our tests, it told rightly whether a magnet has a net moment or is an antiferromagnet in 82 of 96, made strong magnets' net moments 14% too large on average, and gave moments to 13 of 22 that have no magnetic order. Its competing phases and elements may have used any of our builds. Put on one zero, their energies agreed within 0.13 meV per atom in nine of ten, but about one magnetic run in fifty ended in another state."}, "notes": ["The moments are spins alone, and a site's is that within a sphere whose radius is about 0.4 of its atom's shortest bond."], "caution": "Some of these results are doubtful; see the notes after them.", "values": {"magnetic_order": "antiferromagnetic", "kind_of_order_is_decided_in_this_method": true, "net_moment_μB_per_formula_unit": 0.0, "site_moments_μB": {"Ni": [0.05, -0.05]}, "list_of_orders": [{"order": "the ground state's order", "energy_meV_per_magnetic_atom": -12.2}, {"order": "parallel spins", "energy_meV_per_magnetic_atom": 0}, {"order": "no moments", "energy_meV_per_magnetic_atom": 9.6}]}, "structure": {"cell": {"a": 4.217, "c": 23.981}, "sites": [["Ba", "3a", 0, 0, 0], ["Ca", "3a", 0, 0, 0.1707], ["Ni", "3a", 0, 0, 0.4275], ["Ga", "3a", 0, 0, 0.7615]], "relaxed_in": "r²SCAN+rVV10", "starting_structure": "a calculated one from the Alexandria database"}, "ground_state": {"method": "r²SCAN+rVV10", "program": "dft", "energy_above_hull_meV_per_atom": 90}, "notes_on_the_results": {"notes": ["By their coarse meshes of k-points, the list's energies can be several meV off.", "Spins are opposed in 2/3 of the Ni–Ni pairs at 4.22 Å. The spins form alternating (012) layers, 3.5 Å apart. Only some starts reach its moments, and DFT often gives such a metal moments that the real one lacks, so this one's may not be real.", "This is the lowest state found from five collinear starts. The list's distances and energies, per Ni, are from rougher runs with fewer k-points, on the structure relaxed from parallel spins. With the two compared states relaxed and with the full k-points, this state lies 14.3 meV per Ni below parallel spins. Most of the moment lies outside the spheres of the atoms that count as magnetic, so these energies aren't couplings between those atoms' spins.", "In its magnetic order, a distortion strains the crystal by up to 2.8% and shifts atoms by up to 0.07 Å, which is averaged out in the structure that is given."]}}